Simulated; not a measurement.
{"formula": "ScTi2ZnC", "space_group": "P4/mmm", "property": "plasma frequency and Fermi velocity", "method": {"name": "r²SCAN", "program": "The DFT code and BoltzTraP2 26.3.1", "known_error": "In our tests on 28 metals, its plasma frequencies missed the measured ones by 13% in the median and were mostly too high, most of all in the magnets Fe and FeSn, at 1.7 and 2.6 times the measured."}, "notes": ["BoltzTraP2 interpolated the bands from 250 irreducible k-points. The sums over the Fermi surface are at 300 K, without spin–orbit coupling. The plasma frequency is Drude's, unscreened. All electrons are taken to have one mean free path λ, which isn't calculated. Correlations that make electrons heavier are left out."], "values": {"plasma_frequency_eV": 2.92, "rms_fermi_velocity_1e5_m_per_s": 3.37, "resistivity_times_mean_free_path_1e-16_ohm_m2": 19.4, "lowest_plasma_frequency_eV": 2.62, "highest_plasma_frequency_eV": 3.06, "resistivity_times_mean_free_path_along_best_axis_1e-16_ohm_m2": 18.0, "resistivity_times_mean_free_path_along_worst_axis_1e-16_ohm_m2": 23.0}, "structure": {"cell": {"a": 4.185, "c": 4.404}, "sites": [["Sc", "1a", 0, 0, 0], ["Ti", "2e", 0, 0.5, 0.5], ["Zn", "1c", 0.5, 0.5, 0], ["C", "1b", 0, 0, 0.5]], "relaxed_in": "r²SCAN", "starting_structure": "a calculated one from the Alexandria database"}, "ground_state": {"method": "r²SCAN", "program": "dft", "energy_above_hull_meV_per_atom": 88, "magnetic_order": "none"}, "notes_on_the_results": {"notes": ["The plasma frequency is 3.06 eV in the ab plane and 2.62 along c, with a root mean square of 2.92. On their own k-mesh, these sums have 0.44 states per eV and atom at the Fermi level.", "The resistivity times λ is 18.0 × 10⁻¹⁶ Ω m² in the ab plane and 23.0 along c, with a harmonic mean of 19.4."]}, "run_times": {"this_property": ["r²SCAN single point with band energies, 3 runs (5 atoms, 588 k-points): from 10 s (bands at 100 k-points) to 15 s (bands at 320 k-points) on 4 vCPUs (Intel Xeon), summing to 37 s.", "BoltzTraP2, band interpolation and Boltzmann transport, 2 runs (5 atoms): 4 s (3 bands, 100 irreducible k-points) and 4 s (4 bands, 250 irreducible k-points) on 4 vCPUs (AMD EPYC).", "Together these used 3.0 vCPU-minutes."]}}